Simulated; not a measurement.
{"formula": "TlCrSnS4", "space_group": "Pm", "property": "band gap", "method": {"name": "HSE06, without phonons or spin–orbit coupling, but for the values that name the coupling", "program": "dft", "known_error": "In our tests on 44 magnetic insulators of 3d metals, HSE06 missed the measured gap, mostly an edge of absorption, by 0.7 eV on average, and was usually too wide."}, "notes": ["Whether the gap is direct is judged in the zone of the magnetic cell, which is twice as large as the crystal's primitive cell and folds its bands.", "HSE06 can open a false gap in a magnetic chalcogenide, pnictide or intermetallic compound of V, Cr, Fe, Co or Ni that is really a metal, or make a real gap far too wide: in one of our tests three times the measured one.", "That is with the moments along c, and is only an estimate, since a magnet's band edges may be other states in the two methods.", "The remaining notes are on the crystal's structure and ground state.", "r²SCAN+rVV10 can choose the wrong magnetic order, or give one to a crystal that really has none."], "values": {"band_gap_eV": 1.23, "gap_type": "indirect", "least_direct_gap_eV": 2.07, "band_gap_with_spin_orbit_eV": 1.2}, "structure": {"cell": {"a": 6.209, "b": 3.627, "c": 7.841, "beta": 106.19}, "sites": [["Tl", "1a", 0, 0, 0], ["Cr", "1a", 0.15, 0, 0.5084], ["Sn", "1b", 0.6511, 0.5, 0.505], ["S", "1a", 0.5353, 0, 0.6933], ["S", "1a", 0.7659, 0, 0.3182], ["S", "1b", 0.0616, 0.5, 0.685], ["S", "1b", 0.2409, 0.5, 0.331]], "relaxed_in": "r²SCAN+rVV10", "starting_structure": "a calculated one, made by putting other elements into a structure from the Materials Project or the Crystallography Open Database and relaxing it with the learned potential PET-OMat"}, "ground_state": {"method": "r²SCAN+rVV10", "program": "dft", "energy_above_hull_meV_per_atom": 0, "band_gap_eV": 0.89, "band_gap_with_spin_orbit_eV": 0.86, "magnetic_order": "antiferromagnetic"}, "notes_on_the_results": {"notes": ["The gap with spin–orbit coupling is HSE06's, less the 0.03 eV that the coupling takes from the gap in r²SCAN+rVV10 on this structure."]}, "run_times": {"this_property": ["HSE06 single point with band energies (14 atoms, 30 k-points, bands at 6 k-points, spin-polarised): 28 s on 16 vCPUs (AMD EPYC).", "PBEsol+U single point (14 atoms, 8 k-points, spin-polarised): 8 s on 4 vCPUs (Intel Xeon).", "HSE06 single point (14 atoms, 30 k-points, spin-polarised): 16 s on 16 vCPUs (AMD EPYC).", "Together these used 12 vCPU-minutes."]}}